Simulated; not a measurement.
{"formula": "SrPt2Cd4", "space_group": "P4_2/mnm", "property": "orbital make-up of the electronic states", "method": {"name": "r²SCAN, with Löwdin's projections of the states", "program": "our DFT code", "known_error": "In our tests on 61 crystals, our DFT code and VASP agreed within 0.05 eV on a centre and 1 point on a share nine times in ten, but another choice of orbitals often changes a share by 10 to 60% of itself, and typically moves a centre by 0.1 eV, or by 0.3 for an early metal's d and 0.7 for a metal's p."}, "notes": ["Our DFT code projects the states on free atoms' orbitals, made orthogonal by Löwdin's method, and our own script averages over energy, so counts and shares are approximate.", "A shell's centre is the mean energy of the middle 80% of its filled states, over all its element's atoms, and its marks are the means around their 10% and 90% points. Its count includes its share of the bonds, so a formally empty shell has one too.", "In our tests against measurement (in arXiv:1505.05245 and arXiv:2007.11150), r²SCAN put the d states of Zn and Cd 1.6 to 3.2 eV too high.", "Energies are from the Fermi level, and states are counted down to −12 eV, or −17 for Cd 4d. A shell may have gaps between its marks, so its centre is a mean and needn't be a level. Weight in a distant band can pull a mark far out, and the centre too.", "Densities of states are of both spins, and are converged to about 5%, except beside narrow peaks and in dips. Those at the Fermi level are averaged over about 0.1 eV, so beside a steep edge they take in its tail.", "The empty d shell of Sr is projected on for the shares, and not for the counts.", "The d shell of Sr is wide enough to take in part of the neighbours' states, so its weight at the Fermi level can be too high.", "These states are calculated without spin–orbit coupling, which would split Pt 5d."], "caution": "Some of these results are doubtful; see the notes after them.", "values": {"filled_shells": {"Pt 5d": {"electrons_per_atom": 9.5, "centre_eV": -2.77, "lower_mark_eV": -4.0, "upper_mark_eV": -2.0}, "Cd 4d": {"electrons_per_atom": 10.0, "centre_eV": -9.12, "lower_mark_eV": -9.7, "upper_mark_eV": -8.6}}, "states_at_the_fermi_level_per_eV_per_atom": 0.32, "mean_states_per_eV_per_atom_in_ranges_from_the_fermi_level": {"−1.5 to 0 eV": 0.33, "−0.3 to 0 eV": 0.32, "0 to 0.3 eV": 0.35, "0 to 1.5 eV": 0.34}, "shares_at_the_fermi_level_percent": {"Sr 4d": 15, "Pt 5d": 15, "Cd 4d": 1, "the rest": 69}, "states_at_the_fermi_level_per_eV_per_atom_of_its_element": {"Sr 4d": 0.33, "Pt 5d": 0.17, "Cd 4d": 0.006}}, "structure": {"cell": {"a": 8.287, "c": 4.47}, "sites": [["Sr", "2a", 0, 0, 0], ["Pt", "4f", 0.2811, 0.2811, 0], ["Cd", "8i", 0.1575, 0.5915, 0]], "relaxed_in": "r²SCAN", "starting_structure": "a measured one from the Crystallography Open Database"}, "ground_state": {"method": "r²SCAN", "program": "our DFT code", "energy_above_hull_meV_per_atom": 0, "magnetic_order": "none"}, "notes_on_the_results": {"notes": ["Within 1.5 eV of the Fermi level the density of states, per eV and atom and averaged over about 0.1 eV, is highest (0.39) at −0.40 eV. Within 1.5 eV of the Fermi level it is lowest (0.28) at the lower end of that range.", "The rest of the states lies in shells that aren't named, such as most elements' outer s, or in no orbital, as between the atoms. At the Fermi level it is so large that the named shells are a poor description. Most metals' empty p shells aren't projected on, so their neighbours' counts and shares take in part of that weight."]}, "run_times": {"this_property": ["Our DFT code, r²SCAN single point with density of states, 2 runs (14 atoms, 200 k-points, 960-point k-mesh for the density of states): 31 to 40 s each on 16 vCPUs (AMD EPYC).", "Of these, the runs added for the analysis of the shells (methods run: r²SCAN) used 8.3 vCPU-minutes.", "Of these, the runs added for the analysis of the Fermi level (methods run: r²SCAN) used 11 vCPU-minutes.", "A calculation may also rest on runs that weren't added for it."]}}